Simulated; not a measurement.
{"material": "amorphous SiO₂/largely crystalline HfO₂ with an oxide layer of 75% Al and 25% Ag", "family": "dipole layers between amorphous silica and largely crystalline hafnia", "design": {"dopant": "Al", "codopant": "Ag", "share": 25}, "added_cations_1e14_per_cm2": {"Ag": 1.81, "Al": 5.44}, "method": "Learned potentials made this structure. NEP89 quenched the two films, and PET-MAD relaxed them, and then, with every mass set to 25 u, melted the middle of the stack at 5000 K, held it at 3200 K for 4.5 ps, cooled it to 1400 K in 9 ps and then to 100 K, and relaxed it. r²SCAN at 500 eV (PAW, Γ point, dipole correction) then relaxed it for up to 12 steps, towards 0.12 eV/Å. Atoms tagged 0 stayed where the potentials put them, and those tagged 2 moved as one body. The undoped stacks' and crystalline oxides' values were calculated beforehand in the DFT code, with the same PAW files. A threshold shift is the vacuum step of a blank, which is the same stack with a layer of HfO₂, less this stack's.", "check_against_measurements": "This method missed its check: for six elements, differences between mean shifts were 0.32 V off, where 0.25 was allowed and predicting no change gives 0.44. That supports a large change's direction, and not its size. The other quantities are unchecked. No measured shift was compared for Ag. Measured with Al alone, in other stacks: +40 mV for each 10¹⁴/cm² (Suarez-Segovia et al., IEEE Electron Device Letters), and +0.12 V for 0.56 nm of its oxide (Zheng et al., IEEE Transactions on Electron Devices, 2022).", "limits": "There is no silicon channel, gate metal or fixed charge, and the layer was put at the interface by hand. The potentials have no explicit long-range electrostatics. PET-MAD's energies favour large dipoles more than r²SCAN's do, so it probably exaggerates differences between layers. The slab's free faces can set its gap. The melt's height is fixed by an assumed volume for each oxide, which the added thickness mostly repeats.", "note": "This is one small glass. Its step scatters from glass to glass by 0.6 to 1.2 V, depending on the layer, so only the mean of many is a prediction. A state's shares are as the DFT code divides it among the atoms, and another division would give other shares.", "zero_of_the_shifts": "The blank only adds HfO₂ to HfO₂, which should shift nothing, yet its vacuum step lies 0.26 ± 0.05 V from that of the stack with no layer, for an unknown cause. So the zero of these shifts is unsure by about that much, and those from the blank were mostly more negative than the measured ones.", "threshold_shift_of_all_cells_V": {"mean": -0.353, "standard_error": 0.078, "cells": 125, "mean_from_the_stack_with_no_layer": -0.095}, "r2SCAN": {"vacuum_step_hafnia_less_silica_eV": -0.728, "slab_gap_eV": 2.887, "highest_filled_state_shares": {"O": 0.52, "Si": 0.0, "Hf": 0.03, "Al": 0.01, "Ag": 0.44}, "lowest_empty_state_shares": {"O": 0.4, "Si": 0.02, "Hf": 0.06, "Al": 0.01, "Ag": 0.5}, "threshold_shift_V": -0.363, "largest_force_left_eV_per_angstrom": 0.07, "dopants": {"Ag": {"effective_coordination_number": 2.51, "oxygen_bond_angstrom": 2.3, "share_of_its_oxygens_on_Si": 0.33, "share_of_its_oxygens_on_Hf": 0.5}, "Al": {"effective_coordination_number": 4.09, "oxygen_bond_angstrom": 1.8, "share_of_its_oxygens_on_Si": 0.15, "share_of_its_oxygens_on_Hf": 0.75}}, "Si_O_Si_bridges": 46, "oxygens_on_one_Si": 4, "O_O_bonds": 0}, "structure_from_the_learned_potentials": {"cell_angstrom": [10.5, 10.5, 29.0], "elements": "O O O Si O O Si Si O O O O O O Si O O Si Si O O O Si O O Si Si Si Si O O O Si Si O O O O O O O O O Si O Si O O O O O O Si Si Si O Si O Si O Si O O Si O Si Si O O O O O O O Hf Hf O O O Hf O O O Hf O Hf Hf O O O O Hf O Hf O O Hf O Hf O Hf O O Hf O Hf O O O O O O Hf O O O O Hf Hf Hf O O O O O Hf O Hf O O O Hf Hf Hf O O Hf O Hf O O O O O Al O O Al O O Al O Al O O O Al Al Ag Ag O O", "tags": "010101000100110001111001111100000010100001110011001100111000000011110011212111122111122221111111211112222122122221112211222111121211211221221121111111111111111111", "positions_angstrom": [[1.491, 1.993, 8.981], [2.263, 4.218, 10.413], [9.067, 2.102, 5.475], [6.54, 8.884, 10.635], [9.126, 8.83, 7.632], [5.106, 6.408, 12.4], [10.117, 4.784, 8.356], [3.852, 3.66, 6.644], [1.049, 8.034, 7.699], [5.055, 8.78, 10.149], [8.272, 7.332, 5.632], [5.706, 0.946, 8.202], [7.35, 2.026, 10.042], [0.417, 10.075, 9.254], [5.2, 6.271, 7.258], [8.322, 10.027, 5.437], [3.523, 3.583, 8.204], [0.753, 0.956, 10.013], [2.07, 4.313, 12.021], [0.482, 4.344, 12.386], [9.516, 7.248, 15.315], [2.605, 4.09, 5.732], [10.39, 8.672, 8.635], [1.698, 0.786, 11.336], [9.281, 6.243, 11.913], [8.494, 2.052, 11.195], [7.983, 9.927, 12.762], [9.669, 4.713, 11.511], [1.323, 4.971, 6.106], [8.034, 4.657, 5.829], [4.728, 7.453, 6.252], [4.507, 6.543, 8.706], [7.152, 0.854, 8.953], [3.943, 8.838, 6.548], [3.071, 7.371, 10.638], [4.949, 4.838, 6.554], [10.027, 4.724, 9.937], [9.481, 3.463, 7.653], [6.614, 1.457, 5.756], [8.233, 0.871, 7.734], [0.058, 4.29, 5.366], [7.34, 9.976, 9.77], [4.701, 4.589, 14.523], [3.949, 7.894, 9.374], [1.112, 4.947, 7.734], [1.286, 8.006, 6.087], [9.885, 1.644, 10.506], [3.724, 2.079, 10.398], [4.82, 10.1, 6.122], [6.773, 6.34, 7.52], [8.571, 3.56, 11.775], [10.025, 7.709, 9.878], [9.26, 3.594, 6.035], [5.319, 1.043, 6.612], [2.746, 2.974, 9.448], [7.414, 7.531, 10.589], [3.082, 1.555, 11.815], [9.29, 6.03, 7.717], [9.034, 8.709, 6.008], [0.013, 8.662, 5.358], [8.076, 6.075, 6.636], [2.578, 8.879, 5.698], [1.52, 6.485, 5.609], [8.101, 0.973, 6.111], [6.435, 9.46, 12.213], [3.626, 7.008, 12.168], [8.966, 7.597, 11.083], [2.538, 5.792, 12.637], [3.565, 8.89, 8.127], [4.25, 2.17, 6.216], [4.039, 0.62, 12.641], [8.097, 9.562, 14.268], [6.888, 5.416, 22.935], [1.23, 1.811, 17.681], [4.176, 5.653, 23.035], [1.569, 8.202, 18.374], [2.328, 3.833, 19.625], [2.018, 6.699, 17.122], [0.5, 9.432, 17.024], [4.293, 1.75, 23.074], [8.2, 0.301, 23.077], [9.718, 7.67, 18.985], [4.623, 3.902, 18.454], [5.706, 8.012, 16.958], [6.31, 6.879, 15.331], [6.958, 7.343, 22.249], [1.394, 3.609, 21.466], [5.255, 7.366, 23.468], [10.474, 3.533, 23.054], [6.331, 8.111, 18.895], [7.728, 5.84, 17.784], [3.288, 2.437, 18.1], [3.517, 8.451, 18.3], [8.128, 9.016, 19.041], [8.215, 1.53, 20.8], [2.344, 4.084, 16.979], [9.551, 9.123, 22.87], [6.957, 1.322, 17.11], [3.043, 5.44, 18.435], [7.792, 8.774, 16.982], [7.776, 1.833, 18.865], [8.017, 8.101, 23.641], [8.303, 6.226, 21.104], [9.166, 5.152, 22.629], [5.684, 1.999, 21.641], [4.695, 9.672, 19.343], [2.707, 2.159, 21.993], [4.887, 5.44, 21.22], [0.077, 5.002, 18.27], [2.322, 5.065, 22.472], [2.971, 0.042, 23.234], [8.476, 9.056, 21.16], [6.378, 3.921, 21.487], [2.703, 2.951, 12.644], [3.366, 9.523, 20.946], [1.986, 6.738, 19.811], [10.25, 6.812, 23.115], [4.166, 8.979, 22.704], [8.157, 2.327, 15.771], [8.145, 5.755, 15.607], [4.624, 3.7, 23.549], [5.484, 0.06, 23.195], [8.011, 3.34, 22.533], [9.145, 0.232, 18.575], [6.659, 4.01, 16.438], [9.119, 5.815, 19.243], [6.66, 0.091, 19.522], [9.378, 1.844, 22.411], [7.082, 3.877, 19.529], [0.199, 0.395, 23.022], [1.245, 10.05, 19.474], [9.283, 9.277, 15.823], [6.82, 0.16, 21.569], [0.358, 3.582, 17.036], [4.357, 2.04, 16.344], [2.87, 7.393, 22.93], [1.68, 0.263, 21.501], [9.079, 2.754, 17.719], [1.286, 6.87, 21.723], [5.791, 8.814, 21.301], [0.367, 1.87, 20.94], [10.473, 5.158, 20.991], [0.828, 8.839, 21.837], [5.203, 9.932, 17.336], [5.837, 5.79, 13.886], [9.424, 0.853, 15.648], [7.46, 5.138, 13.907], [4.68, 9.671, 13.324], [4.925, 6.182, 17.7], [3.91, 0.996, 19.226], [5.554, 0.645, 16.056], [9.044, 8.97, 11.953], [0.376, 0.351, 18.169], [3.557, 8.336, 13.073], [6.408, 1.96, 14.777], [9.49, 4.058, 15.572], [6.147, 4.793, 18.002], [5.345, 3.251, 15.418], [3.145, 5.877, 15.42], [0.687, 6.5, 14.121], [8.181, 0.986, 12.382], [5.288, 9.802, 14.909]]}, "structure_after_r2SCAN": {"cell_angstrom": [10.5, 10.5, 29.0], "elements": "O O O Si O O Si Si O O O O O O Si O O Si Si O O O Si O O Si Si Si Si O O O Si Si O O O O O O O O O Si O Si O O O O O O Si Si Si O Si O Si O Si O O Si O Si Si O O O O O O O Hf Hf O O O Hf O O O Hf O Hf Hf O O O O Hf O Hf O O Hf O Hf O Hf O O Hf O Hf O O O O O O Hf O O O O Hf Hf Hf O O O O O Hf O Hf O O O Hf Hf Hf O O Hf O Hf O O O O O Al O O Al O O Al O Al O O O Al Al Ag Ag O O", "tags": "010101000100110001111001111100000010100001110011001100111000000011110011212111122111122221111111211112222122122221112211222111121211211221221121111111111111111111", "positions_angstrom": [[1.491, 1.993, 8.981], [2.255, 4.218, 10.399], [9.067, 2.102, 5.475], [6.541, 8.872, 10.616], [9.126, 8.83, 7.632], [5.087, 6.416, 12.374], [10.117, 4.784, 8.356], [3.852, 3.66, 6.644], [1.049, 8.034, 7.699], [5.056, 8.763, 10.136], [8.272, 7.332, 5.632], [5.706, 0.946, 8.202], [7.356, 2.024, 10.039], [0.416, 10.074, 9.247], [5.2, 6.271, 7.258], [8.322, 10.027, 5.437], [3.523, 3.583, 8.204], [0.753, 0.953, 10.011], [2.067, 4.314, 12.008], [0.478, 4.341, 12.377], [9.454, 7.221, 15.334], [2.605, 4.09, 5.732], [10.39, 8.672, 8.635], [1.706, 0.775, 11.32], [9.272, 6.238, 11.901], [8.494, 2.041, 11.2], [7.974, 9.908, 12.742], [9.66, 4.708, 11.512], [1.323, 4.971, 6.106], [8.034, 4.657, 5.829], [4.728, 7.453, 6.252], [4.507, 6.543, 8.706], [7.152, 0.854, 8.953], [3.943, 8.838, 6.548], [3.045, 7.377, 10.621], [4.949, 4.838, 6.554], [10.014, 4.713, 9.934], [9.481, 3.463, 7.653], [6.614, 1.457, 5.756], [8.233, 0.871, 7.734], [0.058, 4.29, 5.366], [7.336, 9.964, 9.744], [4.632, 4.599, 14.498], [3.939, 7.891, 9.373], [1.112, 4.947, 7.734], [1.286, 8.006, 6.087], [9.884, 1.632, 10.509], [3.726, 2.082, 10.389], [4.82, 10.1, 6.122], [6.773, 6.34, 7.52], [8.575, 3.547, 11.781], [10.029, 7.696, 9.866], [9.26, 3.594, 6.035], [5.319, 1.043, 6.612], [2.743, 2.973, 9.448], [7.414, 7.518, 10.555], [3.082, 1.554, 11.803], [9.29, 6.03, 7.717], [9.034, 8.709, 6.008], [0.013, 8.662, 5.358], [8.076, 6.075, 6.636], [2.578, 8.879, 5.698], [1.52, 6.485, 5.609], [8.101, 0.973, 6.111], [6.432, 9.452, 12.184], [3.606, 7.01, 12.151], [8.96, 7.587, 11.062], [2.534, 5.786, 12.604], [3.565, 8.89, 8.127], [4.25, 2.17, 6.216], [4.047, 0.62, 12.616], [8.077, 9.49, 14.231], [6.794, 5.451, 22.919], [1.15, 1.823, 17.669], [4.082, 5.688, 23.019], [1.493, 8.218, 18.363], [2.25, 3.853, 19.605], [1.945, 6.714, 17.104], [0.424, 9.447, 17.014], [4.199, 1.785, 23.058], [8.106, 0.336, 23.061], [9.635, 7.676, 18.976], [4.543, 3.916, 18.436], [5.661, 8.023, 16.958], [6.239, 6.874, 15.318], [6.864, 7.378, 22.233], [1.3, 3.644, 21.45], [5.16, 7.401, 23.452], [10.38, 3.568, 23.038], [6.261, 8.134, 18.9], [7.634, 5.877, 17.761], [3.205, 2.447, 18.078], [3.441, 8.451, 18.299], [8.057, 9.038, 19.04], [8.119, 1.567, 20.786], [2.258, 4.105, 16.97], [9.456, 9.158, 22.854], [6.87, 1.334, 17.099], [2.97, 5.459, 18.437], [7.728, 8.797, 16.975], [7.687, 1.851, 18.849], [7.922, 8.136, 23.626], [8.209, 6.261, 21.088], [9.072, 5.188, 22.613], [5.589, 2.034, 21.626], [4.608, 9.683, 19.334], [2.613, 2.194, 21.977], [4.792, 5.475, 21.204], [-0.017, 5.016, 18.259], [2.228, 5.1, 22.456], [2.877, 0.077, 23.218], [8.381, 9.091, 21.144], [6.284, 3.956, 21.471], [2.684, 2.944, 12.628], [3.276, 9.562, 20.931], [1.905, 6.765, 19.799], [10.155, 6.848, 23.099], [4.072, 9.014, 22.688], [8.087, 2.323, 15.759], [8.07, 5.742, 15.603], [4.529, 3.735, 23.533], [5.39, 0.095, 23.179], [7.917, 3.375, 22.517], [9.067, 0.254, 18.574], [6.573, 4.031, 16.42], [9.024, 5.828, 19.231], [6.576, 0.112, 19.504], [9.283, 1.88, 22.396], [6.997, 3.916, 19.511], [0.104, 0.43, 23.006], [1.171, 10.072, 19.45], [9.224, 9.256, 15.82], [6.726, 0.195, 21.553], [0.276, 3.599, 17.03], [4.278, 2.047, 16.32], [2.775, 7.428, 22.914], [1.586, 0.298, 21.485], [9.001, 2.758, 17.702], [1.192, 6.905, 21.707], [5.697, 8.849, 21.285], [0.27, 1.906, 20.92], [10.377, 5.187, 20.971], [0.734, 8.874, 21.822], [5.115, 9.929, 17.312], [5.785, 5.796, 13.88], [9.32, 0.83, 15.627], [7.402, 5.139, 13.89], [4.668, 9.67, 13.309], [4.854, 6.201, 17.69], [3.84, 1.019, 19.202], [5.486, 0.65, 16.046], [9.035, 8.972, 11.909], [0.294, 0.367, 18.157], [3.54, 8.35, 13.034], [6.339, 1.969, 14.762], [9.409, 4.054, 15.553], [6.063, 4.816, 17.986], [5.273, 3.256, 15.402], [3.096, 5.854, 15.442], [0.65, 6.435, 14.195], [8.174, 0.97, 12.377], [5.282, 9.813, 14.882]]}, "run_times": ["melt and quench of 2 cells with the learned potential PET-MAD, 64 runs (162 atoms): 2,179 to 6,500 s each on 4 vCPUs (AMD EPYC, Intel Xeon).", "r²SCAN relaxation, 127 runs (162 atoms): 92 to 948 s each on 16 vCPUs (AMD EPYC, Intel Xeon).", "HSE06 single point, 4 runs (162 atoms): 328 to 1,134 s each on 16 vCPUs (AMD EPYC, Intel Xeon)."]}